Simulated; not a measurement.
{"formula": "Cs2IrI2Br4", "space_group": "I4/mmm", "property": "band gap", "method": {"name": "HSE06, without phonons or spin–orbit coupling", "program": "dft", "known_error": "In our tests HSE06 and r²SCAN disagreed on which magnets are half-metals, as on Co₂MnSi and Co₂FeSi, and we have no test of one spin's gap against measurement."}, "notes": ["HSE06 exaggerates a metal's splitting of the spins, and can make a half-metal of one that really has no such gap, or no moments.", "The calculation keeps the crystal's symmetry, so it could miss a gap that needs orbitals or charges to order, or atoms to pair.", "Spin–orbit coupling, which is left out, can open a gap in a partly filled 4d or 5d shell.", "An atomic sphere holds only a third to three quarters of a 4d or 5d ion's spin.", "The remaining notes are on the crystal's structure and ground state.", "Without a U, r²SCAN+rVV10 can turn an insulating oxide or halide with moments into a metal.", "The magnetic orders were compared without spin–orbit coupling, which is strong on Ir, and can change which is lowest.", "r²SCAN+rVV10 can give a metal moments that are too large, or that the real one lacks, and can choose the wrong order."], "caution": "The crystal's structure or ground state is in some doubt; see the notes after the results.", "values": {"band_gap_eV": 0.0, "gap_of_one_spin_eV": 2.26, "sizes_of_the_largest_moments_within_atomic_spheres_μB": {"Ir": 0.47}}, "structure": {"cell": {"a": 7.958, "c": 9.858}, "sites": [["Cs", "4d", 0, 0.5, 0.25], ["Ir", "2a", 0, 0, 0], ["I", "4e", 0, 0, 0.2697], ["Br", "8h", 0.2224, 0.2224, 0]], "relaxed_in": "r²SCAN+rVV10", "starting_structure": "a calculated one from the Alexandria database"}, "ground_state": {"method": "r²SCAN+rVV10", "program": "dft", "energy_above_hull_meV_per_atom": 21, "band_gap_eV": 0.0, "band_gap_with_spin_orbit_eV": 0.0, "magnetic_order": "ferromagnetic"}, "notes_on_the_results": {"notes": ["It is a half-metal in HSE06: the majority spin has a gap of 2.26 eV, with the Fermi level about 0.4 eV above the gap's lower edge.", "In r²SCAN+rVV10 it is a half-metal too.", "The remaining notes are on the crystal's structure and ground state.", "The Ir ions lie on a symmetry axis and, by a rough count from the net moment, may have their d level partly filled. Uniform strains that split it led to no clearly lower state, but no run started from a Jahn–Teller distortion that alternates from ion to ion. So r²SCAN+rVV10 could have missed a gap that needs such a distortion, or an order of the orbitals or charges.", "Spin–orbit coupling takes the ground state's density of states at the Fermi level from 0.57 to 0.30 per eV per atom. So large a change may come from a sharp peak, and is then unreliable.", "Spin–orbit coupling takes the ground state's largest spin moment from 0.45 to 0.30 μB."]}, "run_times": {"this_property": ["HSE06 single point with band energies (9 atoms, 75 k-points, bands at 7 k-points, spin-polarised): 7.2 min on 16 vCPUs (Intel Xeon).", "PBEsol+U single point (9 atoms, 2×2×2 k-mesh, spin-polarised): 10 s on 4 vCPUs (Intel Xeon).", "HSE06 single point (9 atoms, 75 k-points, spin-polarised): 2.2 min on 16 vCPUs (Intel Xeon).", "Together these used 2.5 vCPU-hours."]}}